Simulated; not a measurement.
{"formula": "Ni6ZnP3", "space_group": "Cmc2_1", "property": "relaxed structure and formation energy", "method": {"name": "r²SCAN", "program": "dft", "known_error": "On compounds other than oxides and halides in our tests, it missed measured formation enthalpies by 0.06 eV per atom and volumes by 1.6% on average. Its competing phases and elements may have used any of our builds. Put on one zero, their energies agreed within 0.13 meV per atom in nine of ten, but about one magnetic run in fifty ended in another state."}, "notes": ["A learned potential took the relaxation's first steps, and DFT finished it. No distortion of lower symmetry was looked for, except any that an order of spins or orbitals brings, so the crystal may be unstable against one.", "The hull is built from a list of measured and predicted phases of these elements, in the same method. Most of those were relaxed by a learned potential and then loosely by DFT, which in a few left the potential's cell as it was.", "In our tests the cohesive energies of 22 transition metals missed by 0.4 eV per atom on average, and a compound carries its elements' errors in proportion.", "The states at the Fermi level are averaged over about 0.1 eV.", "A label such as Ni1 counts that element's sites, in the structure's order.", "The formation energy is relative to ferromagnetic fcc Ni, hcp Zn and black P (measured enthalpies usually start from red P or else from white P, which lies higher).", "Our list of phases has no other structure of this formula, so none was compared."], "values": {"formation_energy_eV_per_atom": -0.418, "energy_above_hull_meV_per_atom": 64, "cohesive_energy_eV_per_atom": 4.37, "band_gap_eV": 0.0, "states_at_fermi_level_per_eV_per_atom": 0.36, "unenhanced_sommerfeld_coefficient_mJ_per_K2_per_mol_of_atoms": 0.85, "density_g_per_cm3": 7.17, "volume_Å3_per_atom": 11.82, "magnetic_order": "none", "dimensions_of_bonding": 3, "is_polar": true, "nearest_neighbours_Å": {"Ni–P": 2.16, "Ni–Zn": 2.47}, "neighbours": {"Ni1": "4 P (2 at 2.32 and 2 at 2.33 Å), 2 Zn at 2.51 and 2.61 Å and 5 Ni (1 at 2.63, 2 at 2.67 and 2 at 2.83 Å)", "Ni2": "3 P (1 at 2.16 and 2 at 2.23 Å), 1 Zn at 2.47 Å and 7 Ni at 2.49 to 2.65 Å", "Ni3": "4 P (2 at 2.20, 1 at 2.23 and 1 at 2.28 Å) and 4 Ni (2 at 2.65, 1 at 2.67 and 1 at 2.76 Å)", "Ni4": "3 P (1 at 2.20, 1 at 2.23 and 1 at 2.24 Å), 4 Ni at 2.49 to 2.76 Å and 2 Zn at 2.53 and 2.57 Å", "Zn": "7 Ni at 2.47 to 2.61 Å and 3 P (1 at 2.90 and 2 at 2.93 Å) [2 more P at 3.28 Å]", "P1": "7 Ni at 2.16 to 2.28 Å and 1 Zn at 2.90 Å", "P2": "7 Ni at 2.20 to 2.33 Å and 1 Zn at 2.93 Å"}, "lowest_mixture_of_other_formulas": [{"formula": "Ni2P", "space_group": "Fm-3m", "share_of_atoms": 0.863, "formation_energy_eV_per_atom": -0.524, "structure_is_from": "Alexandria"}, {"formula": "Ni16Zn53", "space_group": "Cmce", "share_of_atoms": 0.106, "formation_energy_eV_per_atom": -0.201, "structure_is_from": "the Materials Project"}, {"formula": "Zn3P2", "space_group": "P4_2/nmc", "share_of_atoms": 0.031, "formation_energy_eV_per_atom": -0.277, "structure_is_from": "the Materials Project"}], "energy_above_that_mixture_meV_per_atom": 64}, "structure": {"cell": {"a": 7.992, "b": 10.575, "c": 5.594}, "sites": [["Ni", "4a", 0, 0.0196, 0], ["Ni", "4a", 0, 0.2569, 0.1393], ["Ni", "8b", 0.1782, 0.4662, 0.0834], ["Ni", "8b", 0.226, 0.2961, 0.4508], ["Zn", "4a", 0, 0.2008, 0.7103], ["P", "4a", 0, 0.4142, 0.3854], ["P", "8b", 0.1764, 0.112, 0.2831]], "relaxed_in": "r²SCAN", "before_relaxation": {"source": "a calculated one from the Alexandria database", "space_group": "Cmc2_1", "cell": {"a": 8.063, "b": 10.708, "c": 5.627}, "sites": [["Ni", "4a", 0, 0.0204, 0], ["Ni", "4a", 0, 0.258, 0.1395], ["Ni", "8b", 0.1793, 0.4668, 0.086], ["Ni", "8b", 0.2265, 0.2973, 0.4506], ["Zn", "4a", 0, 0.2007, 0.7082], ["P", "4a", 0, 0.415, 0.3871], ["P", "8b", 0.1756, 0.1129, 0.2853]]}}, "notes_on_the_results": {"notes": ["Through its 3 to 4 P, each Ni shares a face with 0 to 1 Zn, edges with 2 to 6 Ni and 0 to 2 Zn, and corners with 10 to 14 Ni (Ni–P–Ni 68 to 155°) and 0 to 4 Zn. Through its 3 P, Zn shares a face with 1 Ni, edges with 4 Ni, and corners with 10 Ni.", "The Ni₂P in the mixture lies 33 meV per atom below a measured form, which is in space group P-62m (COD 1537576).", "No lower state came from starting with parallel spins."]}, "run_times": {"relaxation_and_ground_state": ["The learned potential PET-OMat, first guess at the structure, which DFT may not use (20 atoms): 9 s on 4 vCPUs (AMD EPYC).", "r²SCAN single point, 2 runs (20 atoms): 42 s (160 k-points, light settings) and 45 s (36 k-points, spin-polarised) on 4 vCPUs (Intel Xeon).", "r²SCAN single point, 3 runs (20 atoms): from 16 s (160 k-points, spin-polarised, light settings) to 46 s (420 k-points) on 16 vCPUs, summing to 96 s.", "r²SCAN relaxation (20 atoms, 180 k-points, 6 steps): 35 s on 16 vCPUs (Intel Xeon).", "r²SCAN single point with band energies (20 atoms, 192 k-points, bands at 171 k-points): 75 s on 16 vCPUs (Intel Xeon).", "Together these used 61 vCPU-minutes."]}}